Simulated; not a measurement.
{"formula": "Cs2KAl3F12", "space_group": "R-3m", "property": "refractive index and optical absorption", "method": {"name": "r²SCAN by independent particles, moved to HSE06's gap, without excitons, local fields, phonons or spin–orbit coupling", "program": "dft", "known_error": "In our tests on 54 crystals with direct gaps over 1.2 eV, it missed the refractive index measured below the gap by 3% on average, while Abbe numbers were about a quarter too high, and absorption near the edge was often only half the measured."}, "notes": ["The onsets rest on HSE06's gap, which is too narrow in such halides, and leave out excitons, which lower a real edge and so take back part of that error. In our tests on five, that gap lay from 1.5 eV under the measured edge of absorption to 0.3 above it.", "The remaining notes are on the crystal's structure and ground state.", "The gap of a halide in r²SCAN is typically 25 to 35% too narrow, by our tests."], "structure": {"cell": {"a": 7.07, "c": 18.76}, "sites": [["Cs", "6c", 0, 0, 0.3829], ["K", "3a", 0, 0, 0], ["Al", "9d", 0.5, 0, 0.5], ["F", "18h", 0.1244, 0.8756, 0.1597], ["F", "18h", 0.1541, 0.8459, 0.7402]], "relaxed_in": "r²SCAN", "starting_structure": "a calculated one from the Materials Cloud three-dimensional crystals database, as copied in the data set Massive Atomic Diversity"}, "values": {"refractive_index_at_long_wavelengths": 1.42, "electronic_permittivity": 2.03, "refractive_index_at_589_nm": 1.43, "birefringence_at_long_wavelengths": 0.001, "birefringence_at_589_nm": 0.001, "abbe_number": 110, "onset_of_direct_absorption_at_1_per_μm_eV": 9.57, "onset_above_band_gap_eV": 0.16, "onset_of_direct_absorption_at_10_per_μm_eV": 10.64, "direct_absorption_at_589_nm_per_μm": 0, "efficiency_of_an_ideal_solar_cell_0.5_μm_thick_by_direct_absorption_percent": 0.0}, "ground_state": {"method": "r²SCAN", "program": "dft", "energy_above_hull_meV_per_atom": 0, "magnetic_order": "none"}, "notes_on_the_results": {"notes": ["Every transition is moved up by 1.29 eV, which makes the least direct gap 9.42 eV, as in HSE06. That is also its band gap, to within 0.02 eV.", "The transition across r²SCAN's least direct gap, at Γ, is forbidden or nearly so: its Kane energy 2|p|²/m is under 0.01 eV. The first transition at that point whose mean Kane energy is 1 eV or more lies 0.11 eV higher.", "Some polarisation reaches 1 per μm at 9.55 eV, and at 10.02 eV all of them do, a spread of 0.47 eV. By axis, it is first reached at 9.55 eV across c and 10.02 eV along c.", "Up to 16 eV, the mean ε₂, smoothed, has peaks of 1.4 at 12.0 eV and 4.4 at 15.7 eV."]}, "run_times": {"this_property": ["HSE06 single point with band energies (18 atoms, 25 k-points, bands at 3 k-points): 18 s on 16 vCPUs (AMD EPYC).", "r²SCAN single point with independent-particle optics, 2 runs (18 atoms, 4×4×4 k-mesh): 15 s (1 k-point for the optics, 46 empty bands) and 8.8 min (70 empty bands) on 4 vCPUs (AMD EPYC).", "Together these used 41 vCPU-minutes."]}}